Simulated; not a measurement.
{"formula": "Ni14AlSb", "space_group": "P4/mmm", "property": "magnetic ground state among collinear orders", "method": {"name": "r²SCAN", "program": "dft", "known_error": "On metals of V to Ni other than oxides and halides in our tests, it told rightly whether a magnet has a net moment or is an antiferromagnet in 82 of 96, made strong magnets' net moments 14% too large on average, and gave moments to 13 of 22 that have no magnetic order. Its competing phases and elements may have used any of our builds. Put on one zero, their energies agreed within 0.13 meV per atom in nine of ten, but about one magnetic run in fifty ended in another state."}, "notes": ["The moments are spins alone, and a site's is that within a sphere whose radius is about 0.4 of its atom's shortest bond.", "A label such as Ni1 counts that element's sites, in the structure's order.", "The values with spin–orbit coupling rest on a further run, with no atom moved and the spins started along c. All the others leave it out.", "Moments that are too large can reverse the polarisation's sign, as they do in iron.", "In our tests r²SCAN made most magnetic metals' net moments too large, a few by over half. A weak moment can be several times too large, and even a large one may not be real."], "caution": "Some of these results are doubtful; see the notes after them.", "structure": {"cell": {"a": 5.036, "c": 7.056}, "sites": [["Ni", "1a", 0, 0, 0], ["Ni", "1c", 0.5, 0.5, 0], ["Ni", "2e", 0, 0.5, 0.5], ["Ni", "2f", 0, 0.5, 0], ["Ni", "8r", 0.2459, 0.2459, 0.2389], ["Al", "1b", 0, 0, 0.5], ["Sb", "1d", 0.5, 0.5, 0.5]], "relaxed_in": "r²SCAN", "starting_structure": "a calculated one from the Alexandria database"}, "values": {"magnetic_order": "ferromagnetic", "kind_of_order_is_decided_in_this_method": false, "net_moment_μB_per_formula_unit": 7.68, "magnetisation_T": 0.5, "site_moments_μB": {"Ni1": 0.87, "Ni2": 0.94, "Ni3": 0.23, "Ni4": 0.8, "Ni5": 0.58, "Al": -0.04}, "spin_polarisation_at_fermi_level_percent": -78, "with_spin_orbit": {"sizes_of_spin_moments_μB": {"Ni": {"from": 0.18, "to": 0.93}}, "net_spin_moment_μB_per_formula_unit": 7.29}, "without_it_on_the_same_k_points": {"sizes_of_spin_moments_μB": {"Ni": {"from": 0.18, "to": 0.93}}, "net_spin_moment_μB_per_formula_unit": 7.32}, "list_of_orders": [{"order": "parallel spins", "energy_meV_per_magnetic_atom": 0}, {"order": "spins opposed in all of the Ni5–Ni5 pairs at 3.68 Å", "energy_meV_per_magnetic_atom": 2.1}, {"order": "no moments", "energy_meV_per_magnetic_atom": 58}]}, "ground_state": {"method": "r²SCAN", "program": "dft", "energy_above_hull_meV_per_atom": 45}, "notes_on_the_results": {"notes": ["By their coarse meshes of k-points, the list's energies can be several meV off.", "The polarisation is averaged over about 0.1 eV, and is negative since it favours the minority spin.", "The magnetic order is undecided, since the lowest states are too close to rank with confidence. One of them has opposed spins and no net moment, and the values are for another.", "This is the lowest state found from 11 collinear starts. The list's distances and energies, per magnetic atom, are from rougher runs with fewer k-points, on the structure relaxed from parallel spins. With the two compared states relaxed and with the full k-points, the best other state lies 1.6 meV per magnetic atom higher. The atoms that count as magnetic here are 6/7 of the Ni."]}}